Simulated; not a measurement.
{"formula": "CaMg2Bi2", "space_group": "P-3m1", "property": "point defect", "of": {"defect": "Pm on Ca's site"}, "method": {"name": "HSE06 supercell at one k-point, with the atoms held where r²SCAN+rVV10 left them after a search in PBEsol, and corrected for its size, with the 4f electrons of Pm held in the core, as many as Pm³⁺ has", "program": "VASP 6.6.1, with our DFT code for the band gap and the permittivities, and pydefect 0.10.1 for the correction", "known_error": "This sort of defect wasn't checked systematically, but donors' levels deeper than 0.1 eV were 0.3 eV from measured ones on average, and anion vacancies' 0.5 eV; any level at which the 4f shell of Pm gains or loses an electron is missing, and so is any charge that needs one."}, "notes": ["Charges from +1 to −1 were calculated, in a supercell of 50 atoms whose images lie 11.2 Å apart. There, at one mean-value k-point, away from Γ, VASP relaxed eight defect structures with PBEsol, and then, with r²SCAN+rVV10, the best at each charge that the defect held. A relaxation stops, often at its first step in the second functional, once it is predicted to gain under 4 meV more in the first or 8 meV in the second, and that gain is counted. One that runs out of steps may have up to 50 meV left. The size correction (after Kumagai and Oba) uses a static permittivity of 16.1 to 18.0 by axis.", "Only the nearest neighbours are listed, so longer bonds may be left out.", "The remaining notes are on the crystal's structure and ground state.", "The ground state's two gaps alone don't show whether spin–orbit coupling has inverted the bands.", "Without spin–orbit coupling, the gap in r²SCAN+rVV10 of a compound of Pb, Bi or Po can be far wider than the real one, as it is in PbTe and Bi₂Te₃.", "With spin–orbit coupling a gap in r²SCAN+rVV10 is usually too narrow, unless the bands are inverted, so it needn't be nearer the real one than the gap without."], "caution": "Some of these results are doubtful; see the notes after them.", "values": {"host_band_gap_eV": 1.12, "stable_charges": [1, 0], "further_charges_may_be_stable": true, "transition_levels": [{"charges": "+1/0", "above_valence_band_eV": null, "below_conduction_band_eV": null}]}, "structure": {"cell": {"a": 4.735, "c": 7.652}, "sites": [["Ca", "1a", 0, 0, 0], ["Mg", "2d", "1/3", "2/3", 0.3715], ["Bi", "2d", "1/3", "2/3", 0.7591]], "relaxed_in": "r²SCAN+rVV10", "starting_structure": "a measured one from the Crystallography Open Database"}, "ground_state": {"method": "r²SCAN+rVV10", "program": "our DFT code", "energy_above_hull_meV_per_atom": 0, "magnetic_order": "none"}, "notes_on_the_results": {"notes": ["VASP then ran HSE06 on two of the defect's structures and on the perfect cell, with the atoms held. Those are the states that were stable in r²SCAN or might become so, and the hybrid hasn't tested any other charge. The valence-band top is the perfect cell's highest level, moved by r²SCAN's step from its k-point to the true top, and the gap of 1.1 eV is HSE06's by our DFT code. These values leave out spin–orbit coupling, which narrows the ground state's gap by 0.58 eV.", "A carrier is widely spread in the hybrid. In so small a cell its exchange with itself and the size correction then make its level too deep, so that isn't settled.", "As the Fermi level rises through the gap, the defect's charge goes from +1 to 0. (+1/0) isn't settled, and came out 0.96 eV above the valence-band top and 0.16 eV below the conduction-band bottom. No negative state was found to be stable in the gap.", "Counting from the valence-band top, the study from r²SCAN+rVV10's energies, in the same gap, has (+1/0) at 0.94 eV.", "At a charge of +1, it has 6 Bi at 3.27 Å and 6 Mg at 3.96 Å, where Ca had 6 Bi at 3.30 Å and 6 Mg at 3.94 Å. At a charge of 0, with one unpaired electron and 51% of the atoms' spin on one Pm, it has 6 Bi at 3.29 Å and 6 Mg at 3.93 to 3.96 Å, where Ca had 6 Bi at 3.30 Å and 6 Mg at 3.94 Å.", "At a charge of 0 a carrier has a wide orbital, which in so small a cell gains up to 0.09 eV too much by exchange with itself, so it may be bound that much less.", "The 4f electrons of Pm are held in the core, so any band edge, level or trapping that they would bring is left out. At a charge of −1 the extra electrons spread widely from each of the search's usual starting structures that settled in PBEsol, whose conduction band lies too low. So four distorted starting structures were relaxed again at a k-point where that band lies 0.36 eV higher. None gave a settled structure with those electrons localised in the gap. A DX centre isn't ruled out."]}, "run_times": {"this_property": ["Our DFT code, r²SCAN single point, 2 runs (5 atoms): 6 s (75 k-points) and 9 s (288 k-points) on 4 vCPUs (Intel Xeon).", "Our DFT code, r²SCAN single point with band energies, 3 runs (5 atoms): from 6 s (75 k-points, bands at 25 k-points) to 10 s (75 k-points, bands at 68 k-points) on 4 vCPUs, summing to 22 s.", "Our DFT code, HSE06 single point (5 atoms, 144 k-points): 21 s on 16 vCPUs (AMD EPYC).", "Our DFT code, r²SCAN DFPT Γ-point phonons, permittivity and Born charges with their ground state (5 atoms, 196 k-points, further k-points of its own for the field's response): 39 s on 16 vCPUs (AMD EPYC).", "pydefect, finite-size charge corrections, 8 runs: 2 to 5 s each on 4 vCPUs, summing to 25 s.", "Its runs, timed or not, include those on the perfect crystal, and the semilocal search for the defect's structures."]}}